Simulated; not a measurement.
{"step": "H2* → 2 H*", "covered_by": "H*, 12 in the cell, or 9.6 a nm²", "face": "tetragonal WSi₂(112)", "about": "Part of a network of reactions for the thermal atomic layer deposition of WSi2 on itself. The slab was cut from the crystal at rev-vdW-DF2's lattice (a = 3.226, c = 7.858 Å), and is 8.4 Å thick, with its lowest 57% of atoms held and Si outermost. In rev-vdW-DF2 it had the lowest surface energy of 19 endings of 9 low-index faces that aren't polar, each in its smallest cell, at chemical potentials midway between those of the film's equilibria with its two neighbouring solids. In rev-vdW-DF2's tests of this slab with Cl, CO and an adatom, a finer k-mesh than the energies' moved an energy of adsorption by up to 0.005 eV (0.3%), a wider cell (where the site was the same) by 0.04 eV (2.4%), and more held layers by 0.09 eV (5.5%), where the percentages are of those energies' mean size. Its outer atoms shift off their symmetric places, in patterns that lie within 0.02 eV a cell of one another. The film is taken to be this form of the crystal, though it may grow in another, or be amorphous.", "method": "Plane-wave PAW DFT in our DFT code. rev-vdW-DF2 made the structures and vibrations, from starts that learned potentials proposed, and r²SCAN+rVV10, optB88-vdW and RPBE are single points on those structures. optB88-vdW is close kin to rev-vdW-DF2, so their agreement shows little. RPBE has no dispersion, so it binds large fragments too weakly, to the slab and to each other. A star marks what is adsorbed. Energies are electronic, with no zero-point energy unless they say so. PET-MAD ran with D3 dispersion. The slab is W24Si60, with its lowest 48 atoms held, in a cell of 1.24 nm² by 25 Å, with a dipole correction. Its k-mesh is 2×2 shifted for structures and 3×3 for energies, which are extrapolated from a Gaussian smearing of 0.2 eV. Each energy had a search for lower electronic states. rev-vdW-DF2's also tested for a magnet, and the other methods have spin only where it found one. In a bond or a structure the slab's atoms are marked (s) and the layer's (l), and z is from the slab's highest atom under the layer alone. Atoms count as bonded within 1.22 times the sum of their covalent radii plus 0.1 Å, and hollows of different stacking aren't told apart. Wavenumbers are with the slab held still, so by the reduced mass the stretch of a bond to one of its atoms is too low, by up to about half where that atom is much the lighter. The layer is held still too, so the stretch of a heavy atom's bond to one of its light atoms can be several times too low. The layer's copies are spectators, and whatever the equation names is added to them. Every structure has that same count, which stay whole on the slab but are arranged anew, and its energy is taken against the layer alone, as its own search arranged it, which needn't be the lowest way. What is added can squeeze the spectators into the rest of a small cell, which can cost more than on a wide face at this coverage. Only a metal atom that is added, bare or in a complex, may bond to spectators, and not if one of its ligands is their like. Any other bond to one counts as another species, and so as another step. Whether such a layer would form, or last at a process's temperature, isn't tested here. Each reactant and product is at its lowest found, in a cell of its own with the whole layer. But H2* was sought by landing the free molecule, so a lower form may lie behind a barrier. A path may pass through such a form, and the values still count from the given one.", "the_layer_alone_in_rev-vdW-DF2": {"copies_by_their_bonds": {"H to 1 W": 6, "H to 1 Si": 6}}, "search": "The learned potential PET-MAD began 18 scans and 40 guesses with the bonds half made, tried tops in 96 further arrangements of the spectators, and refined the lowest. DFT tried 3 of its lowest paths, and a lower one may exist. Moves between sites, of the spectators too, are taken to be faster than the step.", "known_errors": ["Against 15 barriers of small molecules on Ru, Rh, Ir and NiAl, derived from measurements (three are those of functionals that match molecular beams, one of them RPBE), the mean absolute error was 0.41 eV (46% of the mean size) in rev-vdW-DF2, 0.50 (55%) in r²SCAN+rVV10, 0.35 (39%) in optB88-vdW and 0.16 (18%) in RPBE. On average rev-vdW-DF2 put the 7 from the gas 0.56 eV (77%) too low, the 5 splittings on the surface 0.29 eV (31%) too low and the 3 recombinations 0.28 eV (22%) too high. In rev-vdW-DF2, 29 differences between them of over 0.2 eV (0.87 on average) were 58% off, and 86% had the right sign. So rev-vdW-DF2 missed our pass mark (0.2 eV and 25%, with differences under 50% off and 85% right in sign). RPBE met it. Trends between faces are barely tested. No measured case had a halogen, a precursor or a large ligand, or was on Mo or a silicide.", "That check is of clean faces. Among spectators only two values were checked, water's binding among O on Ru and CO's barrier to burning among O on Rh (with 0.44 of a layer, against the measured 0.5), and the mean absolute error was 0.18 eV (20% of the mean size) in rev-vdW-DF2, 0.33 (37%) in r²SCAN+rVV10, 0.18 (21%) in optB88-vdW and 0.27 (30%) in RPBE. These are too few for a pass.", "A lower arrangement may exist. A fragment that is no step's reactant has seldom had such a start.", "Of 161 random states and tops on covered faces, a search twice as long from another seed found one lower by over 0.1 eV for 29 (18%), by 1.12 eV at most, and only a higher one for 25. It found one for 1 of the 2 that had none.", "In 14 random cases with no spin in the narrower cells, VASP's r²SCAN+rVV10 gave the saddles' heights over their two ends within 0.008 eV of this program's on average (1.0% of their mean size), and 0.04 eV at worst."], "outcome": "The top is a saddle that was converged on DFT's forces, with a negative curvature along its mode. DFT relaxations from its two sides gave the structures before and after it. Those could stop at 0.05 eV/Å, so either may be a shelf and no true minimum.", "top_above_the_reactants_eV": {"covered": {"rev-vdW-DF2": 1.37, "r²SCAN+rVV10": 1.41, "optB88-vdW": 1.43, "RPBE": 1.48, "range": "0.11 eV, 8% of their mean size (0.06 eV without RPBE)"}, "clean": {"rev-vdW-DF2": 0.65, "r²SCAN+rVV10": 0.6, "optB88-vdW": 0.72, "RPBE": 0.73}}, "top_above_the_free_molecule_eV": {"covered": {"rev-vdW-DF2": 1.29, "r²SCAN+rVV10": 1.34, "optB88-vdW": 1.33, "RPBE": 1.51, "range": "0.22 eV, 16% of their mean size (0.05 eV without RPBE)", "signs": "agree"}, "clean": {"rev-vdW-DF2": 0.59, "r²SCAN+rVV10": 0.55, "optB88-vdW": 0.64, "RPBE": 0.75}}, "top_above_the_products_eV": {"covered": {"rev-vdW-DF2": 1.27, "r²SCAN+rVV10": 1.43, "optB88-vdW": 1.29, "RPBE": 1.19, "range": "0.24 eV, 19% of their mean size (0.16 eV without RPBE)"}, "clean": {"rev-vdW-DF2": 1.73, "r²SCAN+rVV10": 1.92, "optB88-vdW": 1.8, "RPBE": 1.8}}, "reaction_energy_eV": {"covered": {"rev-vdW-DF2": 0.1, "r²SCAN+rVV10": -0.02, "optB88-vdW": 0.14, "RPBE": 0.29, "range": "0.31 eV, 225% of their mean size (0.16 eV without RPBE)", "signs": "too near zero to tell"}, "clean": {"rev-vdW-DF2": -1.08, "r²SCAN+rVV10": -1.31, "optB88-vdW": -1.08, "RPBE": -1.06}}, "rise_of_the_top_from_the_clean_face_eV": {"rev-vdW-DF2": 0.7, "r²SCAN+rVV10": 0.79, "optB88-vdW": 0.69, "RPBE": 0.76, "range": "0.10 eV, 14% of their mean size (0.10 eV without RPBE)", "signs": "agree"}, "rates": {"about": "By transition-state theory, at kT/h over the highest in free energy of the top and the two sides, with no tunnelling, diffusion or count of equivalent paths. Where two fragments meet, a constant is per site, and is to be multiplied by both coverages. The adsorbate's atoms vibrate harmonically on a rigid slab, with imaginary modes and those under 50 cm⁻¹ raised to that, which understates the entropy of what is loosely bound. They leave out the layer's own vibrations and the entropy of its arrangements.", "°C": [200, 300, 400], "forward": {"rev-vdW-DF2_zero_point_change_to_the_top_eV": 0.01, "rev-vdW-DF2_prefactor_over_the_top_at_300_°C_per_s": "6.7e+09", "log10_rate_constant_per_s": {"rev-vdW-DF2": [-4.7, -2.3, -0.6], "r²SCAN+rVV10": [-5.1, -2.7, -0.9], "optB88-vdW": [-5.2, -2.8, -1.0], "RPBE": [-5.8, -3.2, -1.4], "range": [1.1, 0.9, 0.8], "range_without_RPBE": [0.5, 0.5, 0.4]}}, "backward": {"rev-vdW-DF2_zero_point_change_to_the_top_eV": -0.05, "rev-vdW-DF2_prefactor_over_the_top_at_300_°C_per_s": "5.9e+12", "log10_rate_constant_per_s": {"rev-vdW-DF2": [-0.2, 2.0, 3.7], "r²SCAN+rVV10": [-2.0, 0.6, 2.4], "optB88-vdW": [-0.4, 1.9, 3.5], "RPBE": [0.6, 2.8, 4.3], "range": [2.6, 2.2, 1.9], "range_without_RPBE": [1.8, 1.4, 1.3]}}, "from_the_gas": {"about": "Of an ideal gas that is trapped at every collision, and then either leaves or takes this step, on 15 sites a nm². It assumes a free way to where the path begins, which may be a ready hole in the layer, so the real chance may be orders of magnitude lower.", "collisions_per_site_and_s_at_10_Pa": [57000.0, 52000.0, 48000.0], "log10_chance_per_collision_if_the_way_in_is_free": {"rev-vdW-DF2": [-15.6, -13.3, -11.6], "r²SCAN+rVV10": [-16.2, -13.7, -11.9], "optB88-vdW": [-16.0, -13.6, -11.8], "RPBE": [-18.0, -15.2, -13.2], "range": [2.4, 1.9, 1.6], "range_without_RPBE": [0.6, 0.4, 0.3]}}}, "in_rev-vdW-DF2": {"apart": {"H2*": "it lies clear of the slab", "H*": "H to 1 W"}, "along_the_path": {"before": {"eV_against_the_top_on_the_structures_mesh": -1.38, "parting_H1–H2_Å": 0.75, "bonded": "it lies clear of the slab"}, "top": {"eV_against_the_top_on_the_structures_mesh": 0.0, "parting_H1–H2_Å": 0.97, "bonded": "H to 1 Si (×2)"}, "after": {"eV_against_the_top_on_the_structures_mesh": -0.97, "parting_H1–H2_Å": 2.56, "bonded": "H to 1 Si (×2)"}}, "at_the_top": {"bonds_to_the_slab_Å": {"H1–Si(s)": [1.77], "H2–Si(s)": [1.71]}, "own_bonds_Å": {"H1–H2": 0.97}, "bader_charge_e": -0.4, "bader_charges_e": {"H1": -0.05, "H2": -0.35}, "work_function_eV": {"the_layer_alone": 4.68, "with_it": 4.68}, "wavenumbers_cm-1": "733i 511 725 813 1288 1480", "to_the_nearest_spectators_Å": ["H2–H(l) 2.25", "H2–H(l) 2.27", "H2–H(l) 2.74"], "structure_Å": "H1 0.00 0.00 0.65; H2 0.76 -0.36 1.14; Si(s) -1.17 -0.39 -0.63; Si(s) 1.81 -1.36 0.22; H(l) 2.44 -1.82 1.52; H(l) 2.85 0.22 0.47; H(l) -0.45 -2.74 0.50"}}, "run_times": ["a search for a fragment's layers with the learned potential PET-MAD (113 atoms): 2,451 s on 16 vCPUs (AMD EPYC).", "anneals by molecular dynamics, and relaxations with a learned potential, and not DFT (96 atoms): 114 s on one shared H100.", "relaxations with a learned potential, and not DFT (96 atoms): 2 s on one shared H100.", "rev-vdW-DF2 relaxation of a slab in our DFT code, 5 runs (96 atoms): 66 to 139 s each on 16 vCPUs (AMD EPYC).", "rev-vdW-DF2 single point on a slab in our DFT code, with a search for lower electronic states, 4 runs (96 to 98 atoms): 19 to 522 s each on 16 vCPUs (AMD EPYC, Intel Xeon).", "a search for a fragment's poses with the learned potential PET-MAD (86 atoms): 230 s on 16 vCPUs (AMD EPYC).", "a search for a step's saddles with the learned potential PET-MAD, 2 runs (86 to 98 atoms): 825 to 1,420 s each on 16 vCPUs (AMD EPYC).", "a search for a fragment's poses among spectators with the learned potential PET-MAD (98 atoms): 277 s on 16 vCPUs (AMD EPYC).", "rev-vdW-DF2 search for a saddle and its ends in our DFT code, with the learned potential PET-MAD choosing the steps (98 atoms): 1,444 s on 16 vCPUs (Intel Xeon).", "r²SCAN+rVV10 single point on a slab in our DFT code, with a search for lower electronic states, 2 runs (96 to 98 atoms): 112 to 296 s each on 16 vCPUs (AMD EPYC, Intel Xeon).", "optB88-vdW single point on a slab in our DFT code, with a search for lower electronic states, 2 runs (96 to 98 atoms): 34 to 59 s each on 16 vCPUs (AMD EPYC, Intel Xeon).", "RPBE single point on a slab in our DFT code, with a search for lower electronic states, 2 runs (96 to 98 atoms): 43 to 55 s each on 16 vCPUs (Intel Xeon).", "rev-vdW-DF2 force constants of an adsorbate by finite differences in our DFT code (98 atoms): 216 s on 16 vCPUs (Intel Xeon)."]}